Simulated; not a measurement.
{"formula": "Ag3Sn", "space_group": "Pm-3m", "property": "Bader charges", "method": {"name": "r²SCAN, with Bader's analysis of the density", "program": "our DFT code", "known_error": "In our tests on over 100 crystals, our DFT code's and VASP's mean charges of an element differed by 0.01 e in the median, and by about 0.3 e at most, in perchlorates, where our DFT code's match a calculation with all the electrons."}, "notes": ["A Bader charge is not an oxidation state: in a salt it's usually smaller, and in an alloy it also counts how the atoms share the space.", "Our own script averages the atoms' charges, and gives any maximum of the density on a bond between two like atoms of a non-metal or metalloid to those atoms.", "Electrons between the atoms, as in an electride, count as an atom's unless the density has a maximum there.", "The values leave out spin–orbit coupling.", "The remaining notes are on the crystal's structure and ground state.", "r²SCAN puts grey tin, the reference for Sn, about 0.1 eV per atom too far below white tin, the metal (against the real difference in Mehl et al., arXiv:2010.07168). So a metal's formation energy can be about 0.1 eV too high for each Sn atom, as our fit to measured intermetallics also finds, with a wide scatter. That changes its energy above the hull only where elemental Sn is a competing phase."], "caution": "The crystal's structure or ground state is in some doubt; see the notes after the results.", "values": {"mean_charges_e": {"Ag": -0.08, "Sn": 0.25}, "mean_basin_volumes_Å3": {"Ag": 18.3, "Sn": 20.7}}, "structure": {"cell": {"a": 4.227}, "sites": [["Ag", "3c", 0, 0.5, 0.5], ["Sn", "1a", 0, 0, 0]], "relaxed_in": "r²SCAN", "starting_structure": "a calculated one from the Alexandria database"}, "ground_state": {"method": "r²SCAN", "program": "our DFT code", "energy_above_hull_meV_per_atom": 43, "magnetic_order": "none"}, "notes_on_the_results": {"notes": ["The remaining notes are on the crystal's structure and ground state.", "Another structure of this formula, one built by analogy in space group Cmcm, lies 25 meV per atom below the crystal.", "Another structure of this formula, a measured one (COD 9011118) in space group Pmmn, lies 23 meV per atom below the crystal."]}, "run_times": {"this_property": ["Our DFT code, r²SCAN single point with Bader charges (4 atoms, 2,916 k-points): 11 s on 4 vCPUs (AMD EPYC)."]}}